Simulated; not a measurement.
{"formula": "Li4AlNbO6", "space_group": "C2", "property": "orbital make-up of the electronic states", "method": {"name": "r²SCAN, with Löwdin's projections of the states", "program": "our DFT code", "known_error": "In our tests on 61 crystals, our DFT code and VASP agreed within 0.05 eV on a centre and 1 point on a share nine times in ten, but another choice of orbitals often changes a share by 10 to 60% of itself, and typically moves a centre by 0.1 eV, or by 0.3 for an early metal's d and 0.7 for a metal's p."}, "notes": ["Our DFT code projects the states on free atoms' orbitals, made orthogonal by Löwdin's method, and our own script averages over energy, so counts and shares are approximate.", "A shell's centre is the mean energy of the middle 80% of its filled states, over all its element's atoms, and its marks are the means around their 10% and 90% points. Its count includes its share of the bonds, so a formally empty shell has one too.", "What a shell has below the lowest energy that is counted, as in the 2s bands of N, O and F, is left out, so its count can be short.", "Energies are from the valence-band top, and states are counted down to −12 eV. A shell may have gaps between its marks, so its centre is a mean and needn't be a level. Weight in a distant band can pull a mark far out, and the centre too.", "The shares of the highest filled and the lowest empty state are means over any states that are degenerate with them. Those within 0.3 eV can differ, since a flatter band nearby can outweigh that state.", "The rest of the states lies in shells that aren't named, such as most elements' outer s, or in no orbital, as between the atoms. Most metals' empty p shells aren't projected on, so their neighbours' counts and shares take in part of that weight.", "The remaining notes are on the crystal's structure and ground state.", "In a wide-gap oxide of Ti, V, Nb, Ta, Mo or W, the gap in r²SCAN is typically 0 to 15% below the measured edge of absorption, by our tests."], "structure": {"cell": {"a": 5.05, "b": 8.753, "c": 5.076, "beta": 109.28}, "sites": [["Li", "2a", 0, 0, 0], ["Li", "2a", 0, 0.3185, 0], ["Li", "2a", 0, 0.6783, 0], ["Li", "2b", 0, 0.1619, 0.5], ["Al", "2b", 0, 0.8299, 0.5], ["Nb", "2b", 0, 0.4956, 0.5], ["O", "4c", 0.2176, 0.6676, 0.7291], ["O", "4c", 0.2386, 0.839, 0.2745], ["O", "4c", 0.2466, 0.9808, 0.7255]], "relaxed_in": "r²SCAN", "starting_structure": "a calculated one from the Open Quantum Materials Database"}, "values": {"filled_shells": {"Al 3p": {"electrons_per_atom": 0.6, "centre_eV": -3.53, "lower_mark_eV": -4.4, "upper_mark_eV": -1.5}, "Nb 4d": {"electrons_per_atom": 2.6, "centre_eV": -3.56, "lower_mark_eV": -4.8, "upper_mark_eV": -1.7}, "O 2p": {"electrons_per_atom": 5.1, "centre_eV": -1.89, "lower_mark_eV": -4.2, "upper_mark_eV": -0.4}}, "shares_within_0.3_eV_of_the_valence_band_top_percent": {"O 2p": 97, "Nb 4d": 1, "the rest": 2}, "shares_within_0.3_eV_of_the_conduction_band_bottom_percent": {"Nb 4d": 71, "O 2p": 21, "the rest": 7}, "shares_of_the_highest_filled_state_percent": {"O 2p": 98, "the rest": 2}, "shares_of_the_lowest_empty_state_percent": {"Nb 4d": 72, "O 2p": 16, "the rest": 12}}, "ground_state": {"method": "r²SCAN", "program": "our DFT code", "energy_above_hull_meV_per_atom": 33, "magnetic_order": "none"}, "run_times": {"this_property": ["Our DFT code, r²SCAN single point with density of states (12 atoms, 6×6×6 k-mesh, 2,028-point k-mesh for the density of states): 39 s on 16 vCPUs (Intel Xeon)."]}}